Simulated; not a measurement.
{"step": "Si–Si + H₂ → Si–H + H–Si", "site": "a vacancy of O", "place": "3.2 Å into the amorphous SiO₂ from interface 1, 4H-SiC(11-20) under SiO₂", "stack": "SiO₂ on 4H-SiC(11-20)", "series": ["the step Si–Si + H₂ → Si–H + H–Si, at the O vacancy of amorphous SiO₂ in a stack of SiO₂ on 4H-SiC(11-20), by its depth at interface 1, 4H-SiC(11-20) under SiO₂"], "model": "The clean cell has 247 atoms and is 10.7 × 10.1 Å in the plane. It repeats 15 Å of 4H-SiC and 11 Å of amorphous SiO₂, with no vacuum. In the plane the 4H-SiC has r²SCAN's lattice constant (a = 3.078 Å). The film is one small, fully bonded network of about 2.2 g/cm³, which stands in for the glass. Interface 1 has seven Si–O, four C–Si and three C–O bonds to the film. Interface 2 has seven Si–O, five C–Si and two C–O bonds to the film. The cell is one of 48 networks that were annealed by switching bonds under a model of springs, with four H atoms on chosen sorts of site. The learned potential PET-MAD relaxed the lowest, and r²SCAN chose among eight for a low energy, a clean gap, a small field in the channel and a usual density. The cell was aged until 47 anneals and pushes with PET-MAD proposed nothing that r²SCAN put 0.01 eV lower. r²SCAN then relaxed its atoms and its period. A real interface has many local structures, and this is only one.", "method": "Plane-wave PAW DFT in our DFT code, with waves that fade out about a cutoff of 510 eV and end at 561, the one k-point (¼, ¼, ¼) and 0.01 eV of Gaussian smearing. A model of springs sketched routes for this step, with its possible partners and the sides from which they meet. A learned potential followed those, and proposed 4 routes. The meta-GGA r²SCAN took a single point at each one's top, and relaxed the ends of the lowest 3, with all atoms free in a fixed lattice. It ran a climbing-image nudged elastic band of five inner images on 2 of them, and the one with about the lowest top is given, with a preference for the named bonds and for low ends. The screened hybrid HSE06 then relaxed that route's ends and band again. The values in the double range-separated hybrid HISS are single points on HSE06's structures. The values in r²SCAN+rVV10 and the GGA RPBE are single points on r²SCAN's structures. The periodic images of each stage's fitted dipole are removed by this study's own model of layered dielectrics. Every functional's start, top and end were solved with a search for lower electronic states. This is one step at one site of one model, and another mechanism can be lower. The energies have no vibrations, tunnelling or temperature.", "known_errors": "Against 10 measured activation energies of H₂'s reaction with dangling bonds and of the H's loss, with zero-point terms, HSE06 was 0.35 eV off on average (16% of their size). That missed our marks, but beat predicting no change between like cases. The others' mean misses were: HISS 0.36 eV (17%), r²SCAN 0.39 eV (18%). At the Si and Ge of a channel, its barriers counted from H₂ in the gas were on average 0.33 eV too low (21%), and its energies to free an H atom 0.48 eV too high (18%). Some of the measured barriers count from H₂ dissolved in the oxide, which could move that first error by 0.1 eV (6%) either way. Those are all in Si, SiGe, SiC or SiO₂, and no other material's, passivant's or step's energy was checked. In 162 cases drawn at random, a wider search from another seed found a top over 0.1 eV lower in r²SCAN for 11, by up to 1.05 eV (65% of its barrier). In 124 cases, VASP's r²SCAN barrier on the same structures differed by 0.01 eV on average (0.9%). A site alone was relaxed once from the clean stack's structure, with no search for lower forms. ", "notes": ["In HSE06 and r²SCAN an atom over 5 Å away moves by over 0.4 Å between the ends, so the energies may include a change in the stack itself."], "conventions": "The reaction energy is the end's less the start's. Each is this route's own local minimum, with the reactants or the products side by side, and their lowest form can lie well under it. Atoms keep their numbers in the clean stack, but for added ones and the site's own H, which follow those, and z runs across the layers. Each near atom is given in one periodic image, so a bond may cross the cell's edge. An IAO charge is an atom's charge in our DFT code's intrinsic atomic orbitals.", "bonds_in_HSE06": {"broken": ["Si184–Si189", "H248–H249"], "formed": ["Si184–H248", "Si189–H249"]}, "barrier_eV": {"HSE06": 2.65, "HISS": 2.8, "r²SCAN": 2.63, "r²SCAN+rVV10": 2.64, "RPBE": 2.61}, "reverse_barrier_eV": {"HSE06": 2.8, "HISS": 3.14, "r²SCAN": 2.7, "r²SCAN+rVV10": 2.68, "RPBE": 2.35}, "reaction_energy_eV": {"HSE06": -0.16, "HISS": -0.34, "r²SCAN": -0.07, "r²SCAN+rVV10": -0.04, "RPBE": 0.26}, "eV over the neutral site alone and H₂ in the gas": {"start": {"HSE06": 0.11, "HISS": 0.07, "r²SCAN": 0.02, "r²SCAN+rVV10": -0.09, "RPBE": 0.35}, "top": {"HSE06": 2.75, "HISS": 2.86, "r²SCAN": 2.65, "r²SCAN+rVV10": 2.55, "RPBE": 2.96}, "end": {"HSE06": -0.05, "HISS": -0.28, "r²SCAN": -0.05, "r²SCAN+rVV10": -0.13, "RPBE": 0.61}}, "agreement_of_the_functionals": {"spread_of_the_barrier": "0.19 eV, or 7% of HSE06's barrier", "all_give_the_reaction_energy_one_sign": false}, "paths": {"HSE06": {"distance_along_it_angstrom": [0.0, 1.06, 2.42, 3.9, 5.18, 6.43, 7.59], "uncorrected_energy_eV": [0.0, 0.01, 0.26, 2.65, 0.78, 0.08, -0.16], "lengths_angstrom": {"Si184–Si189": [2.39, 2.39, 2.43, 2.79, 3.22, 3.25, 3.29], "Si184–H248": [3.49, 3.33, 2.63, 1.78, 1.45, 1.46, 1.46], "Si189–H249": [3.05, 2.95, 2.44, 1.64, 1.47, 1.46, 1.45], "H248–H249": [0.74, 0.74, 0.74, 1.14, 2.02, 2.15, 2.23]}}, "r²SCAN": {"distance_along_it_angstrom": [0.0, 0.92, 1.71, 2.88, 4.06, 5.72, 7.43], "uncorrected_energy_eV": [0.0, 0.01, 0.06, 0.49, 2.63, 0.5, -0.07], "lengths_angstrom": {"Si184–Si189": [2.39, 2.39, 2.4, 2.46, 2.79, 3.22, 3.28], "Si184–H248": [3.52, 3.3, 3.12, 2.43, 1.78, 1.45, 1.46], "Si189–H249": [3.08, 3.06, 2.72, 2.32, 1.64, 1.46, 1.45], "H248–H249": [0.74, 0.74, 0.74, 0.74, 1.16, 2.08, 2.23]}}}, "hydrogen's_vibrations_in_r²SCAN": {"moving_atoms_with_all_others_held": ["H248", "H249"], "harmonic_modes_per_cm": {"start": [173, 254, 309, 418, 423, 4416], "top": ["1202i", 677, 1022, 1154, 1632, 2132], "end": [688, 781, 878, 1128, 2297, 2369], "H₂ in the gas": [4437]}, "zero_point_energy_to_add_eV": {"barrier": {"H": 0.039, "D": 0.027}, "top_over_H₂_in_the_gas": {"H": 0.14, "D": 0.1}, "reverse_barrier": {"H": -0.095, "D": -0.067}, "reaction_energy": {"H": 0.133, "D": 0.094}}}, "rates": {"about": "Estimates as (kT/h) exp(−barrier/kT), with any zero-point term above, and with no entropy or tunnelling. They are for atoms that already lie as at that end, so the supply of a reactant isn't in them. A barrier under 0.15 eV has none, nor has a path with no top between its ends, or an end that is held or that lies over a dip. The isotope ratio is from the harmonic partition functions of the modes above. An error of 0.1 eV is a factor of 18 at 125 °C, and of 6 at 400 °C.", "forward at 125 °C": {"log10_per_second": {"HSE06": -21.1, "HISS": -23.0, "r²SCAN": -20.9, "r²SCAN+rVV10": -21.0, "RPBE": -20.6}, "spread_in_decades": 2.4, "rate_over_that_with_D_for_every_moving_H": 1.7}, "forward at 400 °C": {"log10_per_second": {"HSE06": -7.0, "HISS": -8.1, "r²SCAN": -6.8, "r²SCAN+rVV10": -6.9, "RPBE": -6.7}, "spread_in_decades": 1.4, "rate_over_that_with_D_for_every_moving_H": 1.8}, "reverse at 125 °C": {"log10_per_second": {"HSE06": -21.3, "HISS": -25.6, "r²SCAN": -20.1, "r²SCAN+rVV10": -19.8, "RPBE": -15.6}, "spread_in_decades": 10.0, "rate_over_that_with_D_for_every_moving_H": 2.5}, "reverse at 400 °C": {"log10_per_second": {"HSE06": -7.1, "HISS": -9.7, "r²SCAN": -6.4, "r²SCAN+rVV10": -6.2, "RPBE": -3.7}, "spread_in_decades": 6.0, "rate_over_that_with_D_for_every_moving_H": 1.9}}, "electrons_in_HSE06": {"gap of 4H-SiC, eV": 3.13, "start": {"iao_charges": {"H248": 0.01, "H249": 0.0, "Si189": 1.29, "Si184": 1.47}}, "top": {"iao_charges": {"H248": 0.04, "H249": -0.14, "Si189": 1.42, "Si184": 1.45}, "localised orbitals over the valence edge of 4H-SiC": [{"eV": -0.11, "spin": "both", "filling": 1.0, "largest_shares": {"H249": 0.31, "Si184": 0.16, "H248": 0.15, "Si189": 0.07}}]}, "end": {"iao_charges": {"H248": -0.19, "H249": -0.12, "Si189": 1.49, "Si184": 1.59}}}, "ends_in_HSE06": {"start": [{"atom": "H248", "bonds_angstrom": {"H249": 0.743}}, {"atom": "H249", "bonds_angstrom": {"H248": 0.743}}, {"atom": "Si189", "bonds_angstrom": {"O216": 1.659, "O197": 1.661, "O205": 1.698, "Si184": 2.392}, "bond_angles_degrees": [97.3, 97.7, 108.2, 109.9, 117.7, 125.6]}, {"atom": "Si184", "bonds_angstrom": {"O220": 1.589, "O203": 1.619, "O212": 1.628, "Si189": 2.392}, "bond_angles_degrees": [103.3, 108.4, 108.8, 109.3, 111.1, 115.5]}], "end": [{"atom": "H248", "bonds_angstrom": {"Si184": 1.462}}, {"atom": "H249", "bonds_angstrom": {"Si189": 1.449}}, {"atom": "Si189", "bonds_angstrom": {"H249": 1.449, "O216": 1.653, "O197": 1.656, "O205": 1.664}, "bond_angles_degrees": [99.9, 102.2, 106.0, 113.1, 113.6, 121.2]}, {"atom": "Si184", "bonds_angstrom": {"H248": 1.462, "O220": 1.596, "O212": 1.618, "O203": 1.62}, "bond_angles_degrees": [102.7, 108.5, 109.8, 111.0, 111.9, 113.0]}]}, "near_atoms_in_HSE06_angstrom": {"start": {"H249": [0.95, 0.5, 0.31], "H248": [0.65, 1.18, 0.3], "Si189": [-1.8, -0.17, -0.81], "O205": [-0.5, -0.6, -1.8], "O216": [-1.88, 1.48, -0.65], "O231": [0.98, -1.12, 2.37], "Si184": [-2.03, -0.71, 1.51], "O242": [0.14, 2.04, -2.08], "O212": [-1.16, 0.21, 2.54], "H162": [2.07, -0.94, -2.25], "O197": [-3.02, -0.65, -1.83], "Si185": [-1.46, 2.31, -1.99], "Si171": [0.22, -0.06, 3.32], "O233": [3.23, -0.21, 1.4], "C148": [-0.75, -0.99, -3.21], "O220": [-1.62, -2.23, 1.74], "Si177": [2.58, -1.28, 2.39], "O218": [3.57, 1.58, -0.47], "Si170": [3.81, 1.24, 1.08], "O223": [0.71, 3.42, 1.95], "O194": [3.06, 2.3, 2.01], "Si157": [-2.49, -0.3, -3.37], "O198": [-0.25, -3.67, -2.0], "O203": [-3.55, -0.5, 2.02], "O207": [-0.11, -4.27, 1.44], "C158": [-2.44, 1.59, -3.4], "Si172": [-1.58, -3.81, 1.92], "H161": [-2.99, -3.18, -2.51], "O238": [-2.8, -4.39, 1.02], "Si183": [-4.47, 0.65, 2.67], "O246": [-3.65, 1.82, 3.41], "O201": [-5.29, 1.29, 1.43]}, "top, those over 0.1 Å from the start": {"H249": [0.0, 0.0, 0.0], "H248": [-0.88, -0.47, 0.56], "Si189": [-1.39, -0.1, -0.85], "O205": [-0.26, -0.59, -2.0], "O216": [-1.78, 1.49, -0.63], "O231": [0.91, -0.99, 2.37], "Si184": [-2.17, -0.75, 1.75], "O212": [-1.33, 0.19, 2.78], "O197": [-2.73, -0.67, -1.72], "Si171": [0.14, -0.02, 3.41], "C148": [-0.69, -1.0, -3.33], "O220": [-1.81, -2.26, 2.14], "Si170": [3.7, 1.26, 1.08], "O223": [0.55, 3.5, 1.97], "O194": [2.83, 2.27, 1.95], "O203": [-3.72, -0.46, 2.04], "O207": [-0.2, -4.18, 1.39], "Si172": [-1.66, -3.84, 1.99], "O238": [-2.88, -4.3, 1.02], "Si183": [-4.6, 0.72, 2.7], "O201": [-5.42, 1.41, 1.49]}, "end, those over 0.1 Å from the start": {"H249": [-0.93, -1.01, 0.17], "H248": [-2.85, -0.08, 0.85], "Si189": [-1.42, -0.26, -0.98], "O205": [-0.22, -0.54, -2.1], "O216": [-1.66, 1.34, -0.67], "O231": [0.82, -1.15, 2.43], "Si184": [-2.46, -0.71, 2.11], "O212": [-1.35, 0.19, 2.89], "H162": [2.17, -0.98, -2.26], "O197": [-2.74, -0.77, -1.84], "Si171": [0.14, -0.06, 3.41], "O233": [2.97, -0.15, 1.43], "C148": [-0.65, -1.0, -3.41], "O220": [-1.88, -2.18, 1.92], "Si177": [2.42, -1.3, 2.38], "O218": [3.68, 1.52, -0.44], "O223": [0.62, 3.46, 1.93], "Si157": [-2.4, -0.33, -3.41], "O203": [-3.84, -0.71, 2.95], "O207": [-0.21, -4.18, 1.4], "Si172": [-1.67, -3.77, 1.96], "Si183": [-4.74, 0.63, 3.05], "O246": [-3.82, 1.84, 3.56], "O201": [-5.38, 1.04, 1.62]}}, "other_routes_in_r²SCAN": ["Its top lies 0.08 eV over the given one's."], "in_a_second_code_eV": {"about": "r²SCAN single points on the same structures, over the start and uncorrected.", "VASP 6.6.1": {"top": 2.63, "end": -0.09}, "our DFT code": {"top": 2.63, "end": -0.07}}, "run_times": ["r²SCAN relaxation in our DFT code (247 atoms): 31 s on 16 vCPUs (AMD EPYC).", "r²SCAN single point with a search for lower states in our DFT code, 5 runs (246 to 248 atoms): 78 to 410 s each on 16 vCPUs (AMD EPYC, Intel Xeon).", "searches for saddles and their ends with a learned potential, and not DFT (248 atoms): 52 s on one shared H100.", "r²SCAN single point in our DFT code, 4 runs (248 atoms): 29 to 97 s each on 16 vCPUs (AMD EPYC, Intel Xeon).", "r²SCAN relaxation of a reaction's end in our DFT code, 7 runs (246 to 248 atoms): 64 to 121 s each on 16 vCPUs (AMD EPYC, Intel Xeon).", "r²SCAN elastic band in our DFT code, 2 runs (248 atoms): 889 to 985 s each on 16 vCPUs (AMD EPYC, AMD EPYC 9755).", "HSE06 relaxation in our DFT code (247 atoms): 183 s on 16 vCPUs (AMD EPYC).", "HSE06 single point with a search for lower states in our DFT code (247 atoms): 29 s on one H200.", "HSE06 relaxation of a reaction's end in our DFT code, 2 runs (248 atoms): 277 to 447 s each on 16 vCPUs (Intel Xeon).", "HSE06 elastic band in our DFT code (248 atoms): 6,316 s on 16 vCPUs (Intel Xeon).", "HSE06 single point with a search for lower states in our DFT code, 4 runs (246 to 248 atoms): 26 to 31 s each on one H100.", "HSE06 relaxation of a reaction's end in our DFT code (246 atoms): 16 s on one H100.", "HISS single point with a search for lower states in our DFT code, 4 runs (246 to 248 atoms): 41 to 57 s each on one H100.", "HISS single point with a search for lower states in our DFT code (247 atoms): 47 s on one H200.", "RPBE single point with a search for lower states in our DFT code, 5 runs (246 to 248 atoms): 61 to 102 s each on 16 vCPUs (AMD EPYC, Intel Xeon).", "r²SCAN+rVV10 single point with a search for lower states in our DFT code, 5 runs (246 to 248 atoms): 90 to 161 s each on 16 vCPUs (AMD EPYC, Intel Xeon).", "r²SCAN displacements of hydrogen in our DFT code, 3 runs (248 atoms): 211 to 473 s each on 16 vCPUs (AMD EPYC, Intel Xeon)."]}